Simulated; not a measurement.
{"material": "Sn(100) on SnO₂-ended BaSnO₃(001) (cubic perovskite structure)", "family": "metal films on oxides and halides", "design": {"metal": "Sn(100)", "substrate": "BaSnO3(001):SnO2"}, "interface": "Sn(100) on SnO₂-ended BaSnO₃(001) (cubic perovskite structure)", "metal_structure": "β-tin", "model": "A clean film on a clean face, at 0 K. It is strained to a common cell with at least six of its atoms to a layer, and never to a smaller one or a multiple of that, even where the two lattices match, so it usually meets the face at many different sites. The work of adhesion is the work to part them, or twice the metal's surface energy if that is less. The contact angle follows from it by the Young–Dupré equation.", "method": "r²SCAN+rVV10 with PAW at 450 eV, in the DFT code. The learned potential PET-MAD searched for the face's reconstruction and the film's placing, and DFT relaxed the lowest that it found, with the ceramic's lower half held and the film's outer layers rigid. There is no dipole correction. Each material's crystal and surface energy, and an insulator's band edges, were calculated once beforehand, and aren't among this design's timed runs.", "check_against_measurements": {"summary": "The work of adhesion was compared with published wetting, mostly read at second hand (Harding 1970, Ogino 1973, Li 1992, Gladkikh 2015, and others). Nearly all is of liquid drops, whose works were divided by 0.78, the median ratio of the liquids' measured tensions to the calculated surface energies. On 46 pairs, changes were 0.73 J/m² off, against 0.84 for predicting none, but changes of substrate alone were no better than predicting none, and Fe, Co and Ni on silica came out about 1 J/m² too low. So the least change is supported only for a change of metal. A single contact angle, fitted to all pairs, does better, at 0.60. Pairs that reacted in the laboratory were left out, though some are allowed here, such as Ti on MgO. The angle was not scored, and the height and the barrier are unchecked. Three pairs that were found later, on Y₂O₃ and BaTiO₃, were missed by 0.4 to 0.6 J/m², and leave those figures nearly as they are. Only 16 of the listed crystals were compared, so the rest are unchecked, as are films of Sb, Bi and compounds.", "properties": {"work of adhesion": {"bar": "missed, with an error in a change of 0.73 J/m² where at most 0.45 was allowed, and 73% of signs right where 80% were needed", "least_change_taken_as_resolved": "0.8 J/m²"}}, "failed": {"a work of adhesion's change between two substrates": "an error in a change of 0.68 J/m², against a bar of 0.45 and 0.60 for predicting no change"}}, "warnings": ["A barrier below about 1 eV may be no barrier at all, since r²SCAN's Fermi level stops near its own conduction edge, which lies up to 0.8 eV below HSE06's."], "caution": "Some of these results are doubtful; see the notes after them.", "work_of_adhesion_J_per_m2": 1.03, "work_to_part_J_per_m2": 1.03, "work_to_part_before_sides_relax_J_per_m2": 1.97, "work_to_part_by_PET_MAD_J_per_m2": 0.78, "given_back_as_sides_relax_J_per_m2": {"film": 0.37, "ceramic": 0.57}, "contact_angle_degrees": 43, "metal_surface_energy_J_per_m2": 0.59, "ceramic_surface_energy_mean_of_both_faces_J_per_m2": 1.4, "first_layer_above_highest_ceramic_atom_angstrom": 2.15, "first_layer_to_nearest_ceramic_atom": {"Sn–Ba": {"least_angstrom": 3.51, "mean_angstrom": 5.02, "film_atoms": 14, "film_atoms_near_the_least": 2, "near_means_within_angstrom": 0.35}, "Sn–O": {"least_angstrom": 2.2, "mean_angstrom": 2.99, "film_atoms": 14, "film_atoms_near_the_least": 5, "near_means_within_angstrom": 0.35}, "Sn–Sn": {"least_angstrom": 2.91, "mean_angstrom": 3.23, "film_atoms": 14, "film_atoms_near_the_least": 8, "near_means_within_angstrom": 0.35}}, "in_the_top_angstrom_of_a_cell_of_the_bare_face": "2 O and 1 Sn", "area_angstrom2": 135.7, "film_principal_strains": [0.0549, -0.0073], "angle_as_laid_between_film_shortest_in_plane_bond_and_face_shortest_repeat_degrees": 29.1, "k_mesh": [4, 1, 1], "electron_barrier_with_HSE06_edges_eV": -0.22, "ceramic_HSE06_gap_on_its_mesh_eV": 2.64, "barrier_range_over_the_middle_atoms_eV": 0.72, "barrier_definition": "The bulk's HSE06 conduction edge, lined up on the electrostatic potential at the slab's middle atoms, less the slab's r²SCAN+rVV10 Fermi level. The range is the span of those atoms' line-ups. That span is between single sites of a thin, relaxed slab, and isn't the mean's error. In 173 test designs the innermost atoms alone moved the mean by at most about 0.25 eV.", "bulk_HSE06_and_r2SCAN_edges_seconds_on_16_CPUs": 5, "structure_relaxed_by_PET_MAD": {"cell_angstrom": [[4.118, 4.118, 0.0], [-16.473, 16.473, 0.0], [0.0, 0.0, 28.749]], "elements": ["Ba", "Ba", "Ba", "Ba", "Ba", "Ba", "Ba", "Ba", "O", "O", "O", "O", "O", "O", "O", "O", "Sn", "Sn", "Sn", "Sn", "Sn", "Sn", "Sn", "Sn", "O", "O", "O", "O", "O", "O", "O", "O", "O", "O", "O", "O", "O", "O", "O", "O", "Ba", "Ba", "Ba", "Ba", "Ba", "Ba", "Ba", "Ba", "O", "O", "O", "O", "O", "O", "O", "O", "Sn", "Sn", "Sn", "Sn", "Sn", "Sn", "Sn", "Sn", "O", "O", "O", "O", "O", "O", "O", "O", "O", "O", "O", "O", "O", "O", "O", "O", "Sn", "Sn", "Sn", "Sn", "Sn", "Sn", "Sn", "Sn", "Sn", "Sn", "Sn", "Sn", "Sn", "Sn", "Sn", "Sn", "Sn", "Sn", "Sn", "Sn", "Sn", "Sn", "Sn", "Sn", "Sn", "Sn", "Sn", "Sn", "Sn", "Sn", "Sn", "Sn", "Sn", "Sn", "Sn", "Sn", "Sn", "Sn", "Sn", "Sn", "Sn", "Sn", "Sn", "Sn", "Sn", "Sn", "Sn", "Sn", "Sn", "Sn", "Sn", "Sn", "Sn", "Sn", "Sn", "Sn"], "positions_angstrom": [[-8.236, 16.473, 5.596], [-12.355, 16.473, 5.596], [-4.118, 12.355, 5.596], [-8.236, 12.355, 5.596], [0.0, 8.236, 5.596], [-4.118, 8.236, 5.596], [-12.355, 20.591, 5.596], [0.0, 4.118, 5.596], [-10.296, 14.414, 5.5], [-14.414, 14.414, 5.5], [-6.177, 10.296, 5.5], [-10.296, 10.296, 5.5], [-2.059, 6.178, 5.5], [-6.177, 6.178, 5.5], [2.059, 2.06, 5.5], [-2.059, 2.06, 5.5], [-10.296, 14.414, 7.538], [-10.296, 18.532, 7.538], [-6.178, 10.296, 7.538], [-6.178, 14.414, 7.538], [-2.059, 6.177, 7.538], [-2.059, 10.296, 7.538], [2.059, 2.059, 7.538], [2.059, 6.177, 7.538], [-12.355, 14.414, 7.538], [-12.355, 18.532, 7.538], [-8.237, 10.296, 7.538], [-8.237, 14.414, 7.538], [-4.118, 6.177, 7.538], [-4.118, 10.296, 7.538], [-0.0, 2.059, 7.538], [-0.0, 6.177, 7.538], [-10.296, 12.355, 7.538], [-10.296, 16.473, 7.538], [-6.178, 8.237, 7.538], [-6.178, 12.355, 7.538], [-2.059, 4.118, 7.538], [-2.059, 8.237, 7.538], [-14.414, 16.473, 7.538], [2.059, 4.118, 7.538], [-12.348, 12.38, 9.573], [-12.318, 16.467, 9.568], [-8.214, 8.241, 9.602], [-8.213, 12.351, 9.576], [-4.13, 4.14, 9.579], [-4.115, 8.25, 9.587], [-0.017, 0.009, 9.523], [0.002, 4.145, 9.582], [-10.191, 14.261, 9.654], [-10.447, 18.625, 9.667], [-6.319, 10.395, 9.649], [-6.182, 14.458, 9.666], [-2.209, 6.338, 9.662], [-1.93, 10.154, 9.668], [2.084, 2.022, 9.698], [2.185, 6.039, 9.668], [-10.358, 14.462, 11.718], [-14.319, 14.313, 11.719], [-6.107, 10.225, 11.712], [-10.316, 10.314, 11.669], [-2.028, 6.113, 11.702], [-6.261, 6.221, 11.712], [2.039, 1.997, 11.711], [-2.151, 2.192, 11.728], [-12.352, 14.565, 11.373], [-12.457, 18.125, 12.179], [-8.279, 10.191, 11.964], [-8.273, 14.053, 11.911], [-4.192, 5.802, 12.083], [-4.125, 10.393, 11.361], [0.028, 1.983, 12.034], [-0.018, 6.204, 11.368], [-10.628, 12.32, 12.06], [-10.168, 16.447, 11.367], [-6.093, 8.22, 11.408], [-6.372, 12.325, 11.882], [-1.992, 4.143, 11.299], [-2.431, 8.182, 12.085], [-14.883, 16.387, 11.9], [2.403, 4.018, 11.872], [-12.448, 20.74, 13.269], [-14.697, 23.484, 14.562], [-16.575, 25.912, 14.212], [-19.113, 27.985, 14.524], [-21.054, 30.482, 14.276], [-23.646, 32.792, 14.301], [-25.91, 34.914, 14.525], [-14.902, 18.548, 15.356], [-17.411, 22.092, 14.535], [-19.371, 24.599, 14.231], [-21.802, 26.561, 14.581], [-24.096, 29.256, 13.677], [-26.511, 31.528, 14.604], [-28.78, 33.676, 14.251], [-12.764, 17.905, 17.401], [-15.616, 20.508, 17.558], [-17.88, 22.714, 17.379], [-20.1, 24.972, 17.486], [-22.52, 27.396, 17.361], [-24.693, 29.635, 17.409], [-27.19, 32.088, 17.416], [-11.505, 20.599, 17.456], [-13.846, 22.813, 17.346], [-16.372, 25.338, 17.483], [-18.581, 27.561, 17.394], [-21.09, 30.08, 17.437], [-23.294, 32.347, 17.422], [-25.638, 34.668, 17.439], [-12.162, 21.19, 20.316], [-14.515, 23.544, 20.316], [-16.869, 25.897, 20.316], [-19.222, 28.25, 20.316], [-21.575, 30.604, 20.316], [-23.928, 32.957, 20.316], [-26.282, 35.31, 20.316], [-14.81, 19.72, 20.316], [-17.163, 22.073, 20.316], [-19.516, 24.426, 20.316], [-21.869, 26.78, 20.316], [-24.223, 29.133, 20.316], [-26.576, 31.486, 20.316], [-28.929, 33.84, 20.316], [-13.044, 17.955, 23.249], [-15.398, 20.308, 23.249], [-17.751, 22.661, 23.249], [-20.104, 25.015, 23.249], [-22.458, 27.368, 23.249], [-24.811, 29.721, 23.249], [-27.164, 32.075, 23.249], [-11.574, 20.602, 23.249], [-13.927, 22.956, 23.249], [-16.28, 25.309, 23.249], [-18.634, 27.662, 23.249], [-20.987, 30.016, 23.249], [-23.34, 32.369, 23.249], [-25.694, 34.722, 23.249]]}, "structure_relaxed_by_DFT": {"cell_angstrom": [[4.118, 4.118, 0.0], [-16.473, 16.473, 0.0], [0.0, 0.0, 28.749]], "elements": ["Ba", "Ba", "Ba", "Ba", "Ba", "Ba", "Ba", "Ba", "O", "O", "O", "O", "O", "O", "O", "O", "Sn", "Sn", "Sn", "Sn", "Sn", "Sn", "Sn", "Sn", "O", "O", "O", "O", "O", "O", "O", "O", "O", "O", "O", "O", "O", "O", "O", "O", "Ba", "Ba", "Ba", "Ba", "Ba", "Ba", "Ba", "Ba", "O", "O", "O", "O", "O", "O", "O", "O", "Sn", "Sn", "Sn", "Sn", "Sn", "Sn", "Sn", "Sn", "O", "O", "O", "O", "O", "O", "O", "O", "O", "O", "O", "O", "O", "O", "O", "O", "Sn", "Sn", "Sn", "Sn", "Sn", "Sn", "Sn", "Sn", "Sn", "Sn", "Sn", "Sn", "Sn", "Sn", "Sn", "Sn", "Sn", "Sn", "Sn", "Sn", "Sn", "Sn", "Sn", "Sn", "Sn", "Sn", "Sn", "Sn", "Sn", "Sn", "Sn", "Sn", "Sn", "Sn", "Sn", "Sn", "Sn", "Sn", "Sn", "Sn", "Sn", "Sn", "Sn", "Sn", "Sn", "Sn", "Sn", "Sn", "Sn", "Sn", "Sn", "Sn", "Sn", "Sn", "Sn", "Sn"], "positions_angstrom": [[-8.236, 16.473, 5.596], [-12.355, 16.473, 5.596], [-4.118, 12.355, 5.596], [-8.236, 12.355, 5.596], [0.0, 8.236, 5.596], [-4.118, 8.236, 5.596], [-12.355, 20.591, 5.596], [0.0, 4.118, 5.596], [-10.296, 14.414, 5.5], [-14.414, 14.414, 5.5], [-6.177, 10.296, 5.5], [-10.296, 10.296, 5.5], [-2.059, 6.178, 5.5], [-6.177, 6.178, 5.5], [2.059, 2.06, 5.5], [-2.059, 2.06, 5.5], [-10.296, 14.414, 7.538], [-10.296, 18.532, 7.538], [-6.178, 10.296, 7.538], [-6.178, 14.414, 7.538], [-2.059, 6.177, 7.538], [-2.059, 10.296, 7.538], [2.059, 2.059, 7.538], [2.059, 6.177, 7.538], [-12.355, 14.414, 7.538], [-12.355, 18.532, 7.538], [-8.237, 10.296, 7.538], [-8.237, 14.414, 7.538], [-4.118, 6.177, 7.538], [-4.118, 10.296, 7.538], [0.0, 2.059, 7.538], [0.0, 6.177, 7.538], [-10.296, 12.355, 7.538], [-10.296, 16.473, 7.538], [-6.178, 8.237, 7.538], [-6.178, 12.355, 7.538], [-2.059, 4.118, 7.538], [-2.059, 8.237, 7.538], [-14.414, 16.473, 7.538], [2.059, 4.118, 7.538], [-12.363, 12.38, 9.587], [-12.354, 16.494, 9.6], [-8.23, 8.256, 9.596], [-8.217, 12.359, 9.509], [-4.111, 4.126, 9.591], [-4.107, 8.231, 9.585], [-0.01, 0.002, 9.525], [0.019, 4.127, 9.6], [-10.198, 14.272, 9.643], [-10.392, 18.608, 9.612], [-6.295, 10.376, 9.607], [-6.199, 14.491, 9.654], [-2.201, 6.32, 9.644], [-1.904, 10.157, 9.635], [2.068, 2.057, 9.645], [2.133, 6.068, 9.611], [-10.38, 14.49, 11.736], [-14.331, 14.346, 11.69], [-6.066, 10.216, 11.676], [-10.327, 10.29, 11.683], [-2.021, 6.115, 11.697], [-6.249, 6.209, 11.682], [2.028, 2.042, 11.692], [-2.138, 2.156, 11.691], [-12.351, 14.482, 11.33], [-12.37, 18.673, 11.832], [-8.284, 10.608, 11.766], [-8.288, 14.008, 11.8], [-4.19, 5.835, 12.057], [-4.101, 10.359, 11.274], [-0.018, 1.827, 11.749], [-0.019, 6.229, 11.368], [-10.564, 12.281, 12.182], [-10.248, 16.471, 11.364], [-6.16, 8.219, 11.348], [-6.275, 12.368, 11.74], [-1.978, 4.134, 11.314], [-2.406, 8.191, 12.034], [-14.626, 16.459, 11.8], [2.198, 4.103, 11.83], [-12.407, 20.554, 13.032], [-14.6, 23.527, 14.488], [-16.548, 25.933, 14.23], [-19.222, 27.965, 14.445], [-21.705, 29.772, 14.669], [-23.936, 32.827, 14.371], [-26.166, 34.887, 14.549], [-15.161, 18.62, 14.981], [-17.262, 22.042, 14.54], [-19.258, 24.537, 14.24], [-21.953, 26.528, 14.524], [-24.52, 28.755, 13.173], [-26.429, 31.175, 14.705], [-28.852, 33.434, 14.702], [-13.118, 18.187, 17.327], [-15.647, 20.534, 17.297], [-18.037, 22.903, 17.246], [-20.26, 25.078, 17.344], [-22.721, 27.582, 17.162], [-24.876, 29.717, 17.223], [-27.457, 32.215, 17.278], [-11.713, 20.83, 17.258], [-14.007, 22.973, 17.31], [-16.387, 25.376, 17.397], [-18.662, 27.588, 17.283], [-20.903, 29.921, 17.459], [-23.325, 32.286, 17.37], [-25.594, 34.48, 17.393], [-12.35, 21.314, 20.195], [-14.704, 23.668, 20.195], [-17.057, 26.021, 20.195], [-19.41, 28.374, 20.195], [-21.763, 30.728, 20.195], [-24.117, 33.081, 20.195], [-26.47, 35.434, 20.195], [-14.998, 19.844, 20.195], [-17.351, 22.197, 20.195], [-19.704, 24.55, 20.195], [-22.058, 26.904, 20.195], [-24.411, 29.257, 20.195], [-26.764, 31.61, 20.195], [-29.118, 33.963, 20.195], [-13.233, 18.078, 23.128], [-15.586, 20.432, 23.128], [-17.939, 22.785, 23.128], [-20.293, 25.138, 23.128], [-22.646, 27.492, 23.128], [-24.999, 29.845, 23.128], [-27.352, 32.198, 23.128], [-11.762, 20.726, 23.128], [-14.115, 23.079, 23.128], [-16.468, 25.433, 23.128], [-18.822, 27.786, 23.128], [-21.175, 30.139, 23.128], [-23.528, 32.493, 23.128], [-25.882, 34.846, 23.128]]}, "notes_on_the_results": {"known_limit": "The size of a negative barrier is unsure. Such a value says only that this method finds no barrier, with r²SCAN+rVV10's Fermi level above even HSE06's bulk conduction edge. Electrons can then enter the ceramic and bend its bands over 1 to 3 nm, so the value depends on the depth at which it's read, which here is the middle of a thin slab. On TiO₂ and titanates, and less so on NaTaO₃ and WO₃, a negative value may come more from the line-up than from bending, as it depends on which atoms place the edge. Which atoms place the edge correctly wasn't established.", "warnings": ["The first layer has been pulled out of shape. For 2 of its 14 Sn, the nearest atom of the film's other layers is 4.18 to 4.29 Å away, against 3.05 Å as it was laid. Parting the film just behind that layer wasn't calculated.", "The ceramic's top, from which the height is taken, is at its highest O, and 0.53 Å above the bare face's. Of the atoms in its outer 1 Å, 8 of 16 O have risen by 0.11 to 0.53 Å, 1 of 8 Sn has risen by 0.11 Å and 6 of 16 O have sunk by 0.28 to 0.38 Å. The rest have kept their heights within 0.1 Å."]}, "run_times": ["search of a film's placings with PET-MAD (136 atoms): 175 s on 16 vCPUs (Intel Xeon).", "r²SCAN+rVV10 relaxation of a slab, 5 runs (56 to 136 atoms): 51 to 1,209 s each on 16 vCPUs (AMD EPYC, Intel Xeon).", "r²SCAN+rVV10 levels of a slab (136 atoms): 137 s on 16 vCPUs (Intel Xeon)."]}